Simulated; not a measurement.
{"title": "Surface group's replacement, on amorphous Si₂N₂O with 1.7 NH₂, 3.4 OH and 3.4 NH per nm²: H₂S replaces a surface NH₂ with SH, releasing NH₃", "sort": "surface group's replacement", "process": "Steps of this sort occur in a surface's treatment before or during atomic layer deposition. These molecules and this surface are one of many combinations that were calculated for comparison, and need not be a working process.", "equation": "NH₂* + H₂S → SH* + NH₃", "notation": "A star marks what is bound to the surface.", "surface": "amorphous Si₂N₂O with 1.7 NH₂, 3.4 OH and 3.4 NH per nm²", "molecules": ["H₂S, hydrogen sulfide", "NH₃, ammonia"], "series": [{"series": "on several surfaces: H₂S replaces a surface NH₂ with SH, releasing NH₃", "what_changes": "the surface", "here": "amorphous Si₂N₂O with 1.7 NH₂, 3.4 OH and 3.4 NH per nm²"}, {"series": "on amorphous Si₂N₂O with 1.7 NH₂, 3.4 OH and 3.4 NH per nm²: HY replaces a surface NH₂ with Y, releasing NH₃", "what_changes": "the molecule HY", "here": "H₂S"}], "method": {"slab": "The slab was cut from a glass that learned NEP potentials quenched from the melt, and that r²SCAN+rVV10 relaxed to zero stress. Its lower part is held, and the cut bonds there are capped with H. The learned PET-MAD-S 1.6 annealed both the glass and the slab's top, and r²SCAN+rVV10 then chose among several forms. This is one patch of 1.2 nm² of one glass, whose sites differ from each other and from other patches'. Its top has tetrahedra that share an edge, which may be unusually reactive. For this record DFT relaxed all but the 43 held atoms of the slab's 115 (Si₃₅N₃₈H₂₄O₁₈), in a periodic cell of 10.92 by 10.79 Å at 90° (1.18 nm²) that is 25 Å high. Any DFT that went into making the slab beforehand, as for its lattice constants, was done in our DFT code, another plane-wave PAW code.", "dft": "Plane-wave PAW DFT in VASP 6.6.1, with a cutoff of 500 eV, the Γ point alone, Gaussian smearing of 0.01 eV and a dipole correction. Each gas is one molecule in a box, at the same cutoff. The PAW datasets are VASP's H_GW, N_GW_new, O_GW_new, S_h and Si, whose projectors are applied in real space on slabs. Structures were converged on r²SCAN+rVV10's own forces, to 0.03 eV/Å unless a doubt says otherwise, by our optimiser, in which a learned potential only chooses the next point. Each energy is then a single point from a fresh start, with its total moment held at a whole number. Where a closed shell on a slab had orbitals that polarise easily, or a narrow gap, a start with opposed moments was tried too, and a triplet if that won, if the gap was narrow or, in r²SCAN+rVV10, if one atom had filled and empty levels close together. A molecule with a small gap was tried at other total moments. Other methods began from r²SCAN+rVV10's moments, and on a slab kept an open shell's total. The lowest state is given, and that search can miss a lower one. The values in HSE06-D3(BJ), rev-vdW-DF2 and RPBE are such single points on r²SCAN+rVV10's structures, and not those methods' own minima or saddles. RPBE has no dispersion term, so can put a state that dispersion binds, as it does a large adsorbed molecule, far too high. Short launches in RPBE start each run, seed its spins, and print the charges of r²SCAN+rVV10's orbitals, which they then hold still. Their energies and forces, of which VASP can warn, aren't used.", "search": "Paths were searched with the potential PET-MAD (PET-MAD-S 1.6, learned from r²SCAN without spin), with D3(BJ) added. From 2 choices of reacting atoms it relaxed 224 poses with the bonds half made, tried to climb from 32 of them to saddles, and drove the bonds from 20 other starts, and found 29 paths, repeats included. A second learned potential made 153 further searches for saddles and relaxed 200 poses of the adsorbed gas. The path that is given began as the second potential's proposal. 6 of the lowest paths were then tried in DFT. The record gives one that runs downhill from the gas if there is one, and otherwise the lowest, preferring those without side reactions. Each saddle has a negative curvature in DFT, and was followed down on both sides. A lower path, or another reaction altogether, may exist. Any barrier between the gas and the path's start wasn't searched for in DFT.", "zero_point_terms": "They are harmonic, from the vibrations of 11 atoms at and around the reacting bonds, with all the others held. Each is for r²SCAN+rVV10's own states, and needn't suit a method whose value is between others. DFT's are from central differences of 0.03 Å, which soften the turning of an X–H, so that a free H₂'s or HF's reads up to about 200i cm⁻¹. "}, "known_errors": ["This sort of step hasn't been checked against measurements. Where 17 of our saddles' energies from the gas were set against experiments, mostly for small molecules on silicon and metals, r²SCAN+rVV10 was off by 0.38 eV on average (70% of their mean size), and too low in 16. On the same structures the error was 0.30 eV (55%) in rev-vdW-DF2, 0.28 eV (51%) in RPBE. These checks, and any counts of repeated searches, are from calculations in our DFT code, another code. On our DFT code's structures for 81 cases, VASP's barriers and energies differed from that code's by a mean 0.016 eV in r²SCAN+rVV10 (1.4% of their mean size), by 0.009 eV or less in HSE06-D3(BJ) and RPBE (under 1%), and by 0.031 eV in rev-vdW-DF2 (3%). In the 38 quickest of 64 cases that were repeated whole, r²SCAN+rVV10's values differed by a median 0.013 eV (1%). But three of those searches ended with another path or site, and had values up to fourfold, or 1.5 eV, apart.", "In 97 random steps of this kind, searched with one potential, a second search with twice the tries found a path more than 0.1 eV lower, or one with no barrier, in 16, where barriers averaged 0.9 eV. Three slower ones hadn't ended, and neither search can find a mechanism that wasn't among its routes.", "In our DFT code, a finer k-mesh moved barriers and reaction energies by under 0.01 eV on average (under 1%), and by 0.17 eV at most.", "Energies are electronic ones, extrapolated to no smearing, with no zero-point, thermal or entropy terms and no spin–orbit coupling. They hold for this slab and coverage, and the slab's size wasn't varied for this case."], "doubts": ["Some of these results are doubtful; see the notes after them."], "reacting_bonds": {"site_and_mechanism": "in place of an NH₂ bonded to one Si, with the molecule's hydrogen going straight to the NH₂", "bonds_to_form": ["H117–N106", "Si76–S116"], "bonds_to_break": ["S116–H117"], "bonds_free_to_break_or_stay": ["Si76–N106"]}, "outcome": "One saddle was found on the path.", "values": [{"quantity": "barrier", "definition": "The energy of the saddle less that of the adsorbed complex. The path itself starts 0.15 eV above the latter, and no barrier between those two was calculated.", "eV": {"r²SCAN+rVV10": 0.47, "HSE06-D3(BJ)": 0.51, "rev-vdW-DF2": 0.47, "RPBE": 0.73}, "agreement": "The slab's 3 methods with dispersion span 0.04 eV, or 9% of r²SCAN+rVV10's value.", "zero_point_term_to_add_eV": {"r²SCAN+rVV10": 0.11}}, {"quantity": "saddle's energy from the gas", "definition": "The energy of the saddle less that of the reactants apart. It's negative where the saddle lies below the gas's level.", "eV": {"r²SCAN+rVV10": 0.05, "HSE06-D3(BJ)": 0.03, "rev-vdW-DF2": 0.06, "RPBE": 0.73}, "agreement": "The slab's 3 methods with dispersion agree on the sign, and span 0.03 eV. RPBE, without dispersion, has the same sign as r²SCAN+rVV10.", "zero_point_term_to_add_eV": {"r²SCAN+rVV10": 0.17}}, {"quantity": "reverse barrier", "definition": "The energy of the saddle less that of the path's end.", "eV": {"r²SCAN+rVV10": 0.18, "HSE06-D3(BJ)": 0.19, "rev-vdW-DF2": 0.19, "RPBE": 0.12}, "agreement": "The slab's 3 methods with dispersion span 0.01 eV, or 6% of r²SCAN+rVV10's value.", "zero_point_term_to_add_eV": {"r²SCAN+rVV10": -0.04}}, {"quantity": "adsorption energy", "definition": "The energy of the adsorbed complex less that of the reactants apart. It's negative where the gas binds, before it reacts. Only places near the reacting sites were searched.", "eV": {"r²SCAN+rVV10": -0.42, "HSE06-D3(BJ)": -0.47, "rev-vdW-DF2": -0.41, "RPBE": -0.01}, "agreement": "The slab's 3 methods with dispersion agree on the sign, and span 0.06 eV, or 14% of r²SCAN+rVV10's value.", "zero_point_term_to_add_eV": {"r²SCAN+rVV10": 0.06}}, {"quantity": "reaction energy", "definition": "The energy of the products apart less that of the reactants apart. It's negative where the step releases energy. The surface after was relaxed from this path's end, and may not be in its lowest form.", "eV": {"r²SCAN+rVV10": 0.0, "HSE06-D3(BJ)": -0.08, "rev-vdW-DF2": -0.02, "RPBE": 0.02}, "agreement": "The slab's 3 methods with dispersion span 0.08 eV.", "zero_point_term_to_add_eV": {"r²SCAN+rVV10": 0.07}}, {"quantity": "reaction energy before anything leaves", "definition": "The energy of the path's end less that of the reactants apart.", "eV": {"r²SCAN+rVV10": -0.13, "HSE06-D3(BJ)": -0.16, "rev-vdW-DF2": -0.13, "RPBE": 0.6}, "agreement": "The slab's 3 methods with dispersion agree on the sign, and span 0.03 eV, or 23% of r²SCAN+rVV10's value. RPBE, without dispersion, has the opposite sign to r²SCAN+rVV10.", "zero_point_term_to_add_eV": {"r²SCAN+rVV10": 0.21}}, {"quantity": "desorption energy of what leaves", "definition": "The energy of the products apart less that of the path's end. It includes the surface's relaxation afterwards, and no barrier to it was searched for.", "eV": {"r²SCAN+rVV10": 0.13, "HSE06-D3(BJ)": 0.08, "rev-vdW-DF2": 0.11, "RPBE": -0.58}, "agreement": "The slab's 3 methods with dispersion agree on the sign, and span 0.05 eV, or 38% of r²SCAN+rVV10's value. RPBE, without dispersion, has the opposite sign to r²SCAN+rVV10.", "zero_point_term_to_add_eV": {"r²SCAN+rVV10": -0.14}}], "rate_constants": {"about": "log₁₀ of rates in s⁻¹ over one saddle at one site, by harmonic transition-state theory. Each takes its method's energies, and r²SCAN+rVV10's quantum vibrations of the atoms that the zero-point terms cover, with those under 50 cm⁻¹ raised to that. The spread is that of the methods with dispersion. It isn't the whole error, since tunnelling, other paths, anharmonic motion and the other atoms' entropy are left out. None is given where a barrier is too low for the theory, or from a molecule that the method binds by under 3kT. They haven't been checked against measurements, and aren't rates of growth or etching.", "tables": [{"of": "From the gas over the saddle. It's for a free site and an ideal gas at 1 Torr, and holds while adsorbed molecules mostly desorb again. None is given where they would mostly fill the site.", "rates": [{"celsius": 100, "log10_per_second": {"r²SCAN+rVV10": -1.3, "HSE06-D3(BJ)": -1.1, "rev-vdW-DF2": -1.4, "RPBE": -10.4}, "spread_in_decades": 0.3}, {"celsius": 200, "log10_per_second": {"r²SCAN+rVV10": -0.7, "HSE06-D3(BJ)": -0.5, "rev-vdW-DF2": -0.8, "RPBE": -7.9}, "spread_in_decades": 0.3}, {"celsius": 300, "log10_per_second": {"r²SCAN+rVV10": -0.3, "HSE06-D3(BJ)": -0.1, "rev-vdW-DF2": -0.4, "RPBE": -6.2}, "spread_in_decades": 0.3}, {"celsius": 400, "log10_per_second": {"r²SCAN+rVV10": 0.0, "HSE06-D3(BJ)": 0.1, "rev-vdW-DF2": -0.1, "RPBE": -5.1}, "spread_in_decades": 0.2}]}, {"of": "From the adsorbed complex over the saddle. The molecule can desorb instead, so this doesn't rank gases by how readily they react.", "rates": [{"celsius": 100, "log10_per_second": {"r²SCAN+rVV10": 3.7, "HSE06-D3(BJ)": 3.2, "rev-vdW-DF2": 3.7, "RPBE": null}, "spread_in_decades": 0.5}, {"celsius": 200, "log10_per_second": {"r²SCAN+rVV10": 5.3, "HSE06-D3(BJ)": 4.9, "rev-vdW-DF2": 5.3, "RPBE": null}, "spread_in_decades": 0.4}, {"celsius": 300, "log10_per_second": {"r²SCAN+rVV10": 6.3, "HSE06-D3(BJ)": 6.0, "rev-vdW-DF2": 6.3, "RPBE": null}, "spread_in_decades": 0.3}, {"celsius": 400, "log10_per_second": {"r²SCAN+rVV10": 7.0, "HSE06-D3(BJ)": 6.7, "rev-vdW-DF2": 7.0, "RPBE": null}, "spread_in_decades": 0.3}]}]}, "notes": ["A separate search over sites and conformers found no product of this equation alone that lies more than 0.05 eV below this path's.", "HSE06-D3(BJ)'s exact exchange is on VASP's coarser grid (PRECFOCK = Fast). "], "states": {"about": "All of these are r²SCAN+rVV10's, unless a key names another method. An atom's number is its place in the cell, and a bonded neighbour is any atom within about 1.3 times the sum of the covalent radii, which at a saddle can be a mere contact. Energies count from the surface before the step, with any arriving gas far away. An imaginary wavenumber is from DFT's curvature along a direction that the optimiser's model gave, so its size is roughly a lower limit. Stiff vibrations are the harmonic ones above 1300 cm⁻¹, of the atoms around the reacting bonds alone. A slab's gap and edges are those of the whole thin slab at its k-points, surface states and underside included, so they aren't the material's own. Where a molecule has no bound empty level, its LUMO is a state of its box. The dipole is the whole cell's, and is positive where its positive end is on top. Bader's charges are left out where their basins were doubtful, and on a slab with covalent bonds between like atoms, where their signs can mislead. Hirshfeld's are on another scale, and are usually several times smaller. ", "in_order": [{"state": "the surface before the step", "is": "a minimum", "lengths_Å": {"Si76–N106": 1.7}, "stiff_vibrations_per_cm": [1577, 3510, 3598], "bonded_neighbours_Å": {"Si76": "O78 1.63, N106 1.70, N61 1.77, N70 1.77, Si57 2.39"}, "hirshfeld_charges_e": {"Si76": 0.52, "N106": -0.29}, "gap_eV": {"r²SCAN+rVV10": 4.44, "HSE06-D3(BJ)": 5.2}, "band_edges_from_the_vacuum_eV": {"r²SCAN+rVV10": {"highest_filled": -5.59, "lowest_empty": -1.15}, "HSE06-D3(BJ)": {"highest_filled": -6.25, "lowest_empty": -1.06}}, "dipole_e_Å": -0.11}, {"state": "the arriving gas", "is": "a molecule of H₂S", "lengths_Å": {"S116–H117": 1.34}, "stiff_vibrations_per_cm": [2692, 2705], "bonded_neighbours_Å": {"S116": "H117 1.34, H118 1.34", "H117": "S116 1.34"}, "hirshfeld_charges_e": {"S116": -0.1, "H117": 0.05}, "homo_lumo_gap_eV": {"r²SCAN+rVV10": 6.15, "HSE06-D3(BJ)": 6.45}}, {"state": "the adsorbed complex", "is": "a minimum off the path, the lowest that was found with the gas whole, which may lie at another site", "energy_eV": -0.42, "lengths_Å": {"S116–H117": 1.34, "H118–O104": 2.15, "S116–H115": 2.77}, "stiff_vibrations_per_cm": [1579, 2596, 2673, 3504, 3596], "bonded_neighbours_Å": {"O104": "H105 0.97, Si75 1.65", "H115": "N113 1.02", "S116": "H117 1.34, H118 1.35", "H117": "S116 1.34", "H118": "S116 1.35"}, "hirshfeld_charges_e": {"O104": -0.28, "H115": 0.09, "S116": -0.04, "H117": 0.05, "H118": 0.05}, "gap_eV": {"r²SCAN+rVV10": 4.44, "HSE06-D3(BJ)": 5.2}, "dipole_e_Å": -0.09}, {"state": "the path's start", "is": "a minimum", "energy_eV": -0.28, "lengths_Å": {"H117–N106": 2.0, "Si76–S116": 4.1, "S116–H117": 1.37, "Si76–N106": 1.71}}, {"state": "the saddle", "is": "a saddle", "energy_eV": 0.05, "lengths_Å": {"H117–N106": 1.04, "Si76–S116": 3.04, "S116–H117": 2.34, "Si76–N106": 1.84}, "angles_deg": {"S116–H117–N106": 121, "Si76–N106–H117": 108, "H117–S116–Si76": 50, "N106–Si76–S116": 71}, "stiff_vibrations_per_cm": [1342, 1530, 1635, 2678, 3141, 3289, 3340], "bonded_neighbours_Å": {"Si76": "O78 1.61, N70 1.73, N61 1.78, N106 1.84, Si57 2.39", "S116": "H118 1.34", "H117": "N106 1.04"}, "hirshfeld_charges_e": {"Si76": 0.53, "N106": -0.12, "S116": -0.28, "H117": 0.12}, "gap_eV": {"r²SCAN+rVV10": 3.91, "HSE06-D3(BJ)": 4.53}, "dipole_e_Å": -0.35}, {"state": "the path's end", "is": "a minimum", "energy_eV": -0.13, "lengths_Å": {"H117–N106": 1.02, "Si76–S116": 2.36, "S116–H117": 2.64, "Si76–N106": 1.91}, "stiff_vibrations_per_cm": [1378, 1619, 1636, 2661, 3097, 3356, 3464], "bonded_neighbours_Å": {"Si76": "O78 1.64, N70 1.75, N106 1.91, N61 1.95, S116 2.36, Si57 2.49", "S116": "H118 1.34, Si76 2.36", "H117": "N106 1.02"}, "hirshfeld_charges_e": {"Si76": 0.47, "N106": -0.12, "S116": -0.17, "H117": 0.14}, "gap_eV": {"r²SCAN+rVV10": 4.25, "HSE06-D3(BJ)": 4.97}, "dipole_e_Å": -0.02}, {"state": "the surface after the step", "is": "a minimum", "lengths_Å": {"Si76–S116": 2.11}, "stiff_vibrations_per_cm": [2634], "bonded_neighbours_Å": {"Si76": "O78 1.63, N70 1.77, N61 1.77, S116 2.11, Si57 2.39", "S116": "H118 1.35, Si76 2.11"}, "hirshfeld_charges_e": {"Si76": 0.46, "S116": -0.09}, "gap_eV": {"r²SCAN+rVV10": 4.46, "HSE06-D3(BJ)": 5.26}, "band_edges_from_the_vacuum_eV": {"r²SCAN+rVV10": {"highest_filled": -5.87, "lowest_empty": -1.42}, "HSE06-D3(BJ)": {"highest_filled": -6.53, "lowest_empty": -1.27}}, "dipole_e_Å": -0.29}, {"state": "the leaving gas", "is": "a molecule of NH₃", "lengths_Å": {"H117–N106": 1.01}, "stiff_vibrations_per_cm": [1665, 1665, 3451, 3572, 3575], "bonded_neighbours_Å": {"H117": "N106 1.01"}, "hirshfeld_charges_e": {"N106": -0.3, "H117": 0.1}, "homo_lumo_gap_eV": {"r²SCAN+rVV10": 6.21, "HSE06-D3(BJ)": 6.75}}]}, "structures": {"about": "Positions in Å of the reacting groups and the atoms that hold them, with the vacuum along +z. The slab is periodic in its plane, so two bonded atoms may be printed a cell apart. The minima and saddles are r²SCAN+rVV10's."}, "notes_on_the_results": {"doubts": ["At the path's end what is to leave is still bonded to an overfull atom (Si76–N106). No sound way on from there was found, so a higher saddle may follow."]}, "run_times": ["search for the step's paths with the learned potential PET-MAD and D3(BJ) (118 atoms): 4,114 s on 16 vCPUs (AMD EPYC).", "first guesses at the step's saddles with the learned potential PET-MAD and D3(BJ) (118 atoms): 527 s on 16 vCPUs (AMD EPYC).", "searches for saddles and their ends with a learned potential, and not DFT, 3 runs (118 atoms): 44 to 166 s each on one shared H100.", "turning groups about their bonds, with no energies: 3 s on 4 vCPUs (AMD EPYC).", "relaxations with a learned potential, and not DFT, 2 runs (114 to 118 atoms): 37 to 39 s each on one shared H100.", "checks of the proposed structures with the learned potential PET-MAD and D3(BJ), 2 runs (118 atoms): 50 to 330 s each on 8 vCPUs (AMD EPYC).", "r²SCAN+rVV10 relaxation in VASP, with the learned potential PET-MAD choosing the steps, 11 runs (114 to 118 atoms): 170 to 725 s each on 32 vCPUs (AMD EPYC, Intel Xeon).", "r²SCAN+rVV10 single point in VASP, after a rough start in RPBE, 14 runs (114 to 118 atoms): 169 to 362 s each on 32 vCPUs (AMD EPYC, Intel Xeon).", "r²SCAN+rVV10 relaxation of a molecule in VASP, with the learned potential PET-MAD choosing the steps, 2 runs (3 to 4 atoms): 68 to 87 s each on 8 vCPUs (AMD EPYC).", "r²SCAN+rVV10 single point of a molecule in VASP, after a rough start in RPBE, 2 runs (3 to 4 atoms): 72 to 95 s each on 8 vCPUs (AMD EPYC).", "r²SCAN+rVV10 search for saddles and their ends in VASP, with the learned potential PET-MAD choosing the steps, 2 runs (118 atoms): 5,654 to 6,335 s each on 32 vCPUs (AMD EPYC, Intel Xeon).", "search for the lowest product with the learned potential PET-MAD and D3(BJ) (118 atoms): 407 s on 16 vCPUs (AMD EPYC).", "rev-vdW-DF2 single point of a molecule in VASP, after a rough start in RPBE, 2 runs (3 to 4 atoms): 38 to 44 s each on 8 vCPUs (Intel Xeon).", "RPBE single point of a molecule in VASP, after a rough start in RPBE, 2 runs (3 to 4 atoms): 20 to 30 s each on 8 vCPUs (AMD EPYC, Intel Xeon).", "HSE06-D3(BJ) single point of a molecule in VASP, after a rough start in RPBE, 2 runs (3 to 4 atoms): 27 to 36 s each on 8 vCPUs (AMD EPYC, Intel Xeon).", "rev-vdW-DF2 single point in VASP, after a rough start in RPBE, 5 runs (114 to 118 atoms): 130 to 204 s each on 16 vCPUs (AMD EPYC).", "RPBE single point in VASP, after a rough start in RPBE, 5 runs (114 to 118 atoms): 133 to 173 s each on 16 vCPUs (AMD EPYC, Intel Xeon).", "HSE06-D3(BJ) single point in VASP, after a rough start in RPBE, 5 runs (114 to 118 atoms): 305 to 384 s each on 32 vCPUs (AMD EPYC, Intel Xeon).", "r²SCAN+rVV10 force constants by finite differences in VASP, 5 runs (114 to 118 atoms): 2,656 to 6,060 s each on 32 vCPUs (AMD EPYC, Intel Xeon).", "r²SCAN+rVV10 force constants by finite differences in VASP, 2 runs (3 to 4 atoms): 398 to 723 s each on 8 vCPUs (AMD EPYC, Intel Xeon)."]}